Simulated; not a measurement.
{"formula": "LiI·2H2O", "space_group": "P-1", "property": "spin–orbit splittings at the band edges", "method": {"name": "r²SCAN with spin–orbit coupling", "program": "dft", "known_error": "In our tests on 11 semiconductors with no atom heavier than tellurium, r²SCAN's split-off energies were typically 5% under the measured ones (in Carrier and Wei, arXiv:cond-mat/0403409), while its gaps are usually too narrow, and its spin splittings have had only one test against measurement (Sakano et al., arXiv:1205.3005)."}, "notes": ["The bands, and so the gap, were made self-consistent with spin–orbit coupling, with no atom moved.", "The crystal has an inversion, which with time reversal keeps every level twofold, so no band's spins are split.", "The remaining notes are on the crystal's structure and ground state.", "The gap in r²SCAN+rVV10 is typically 20 to 30% too narrow, by our tests.", "With spin–orbit coupling a gap in r²SCAN+rVV10 is usually too narrow, so it needn't be nearer the real one than the gap without."], "caution": "Some of these results are doubtful; see the notes after them.", "values": {"r²SCAN_gap_without_the_coupling_eV": 4.46, "r²SCAN_gap_with_the_coupling_eV": 4.23, "valence_top_at": "Γ", "conduction_bottom_at": "Γ", "valence_spin_splitting_meV": 0, "valence_spin_splitting_coefficient_α_eV_Å": 0, "conduction_spin_splitting_meV": 0, "conduction_spin_splitting_coefficient_α_eV_Å": 0}, "structure": {"cell": {"a": 5.315, "b": 6.759, "c": 6.868, "alpha": 62.84, "beta": 81.92, "gamma": 67.61}, "sites": [["Li", "2i", 0.2023, 0.1001, 0.0137], ["O", "2i", 0.1114, 0.9799, 0.8099], ["O", "2i", 0.4914, 0.2052, 0.8055], ["H", "2i", 0.0758, 0.1056, 0.6601], ["H", "2i", 0.2717, 0.8529, 0.7978], ["H", "2i", 0.444, 0.2408, 0.6576], ["H", "2i", 0.525, 0.3451, 0.7875], ["I", "2i", 0.2424, 0.3672, 0.2777]], "relaxed_in": "r²SCAN+rVV10", "starting_structure": "a guess, made by putting other elements into another crystal's structure, and relaxing or resizing it with learned potentials"}, "ground_state": {"method": "r²SCAN+rVV10", "program": "dft", "energy_above_hull_meV_per_atom": 0, "magnetic_order": "none"}, "notes_on_the_results": {"notes": ["Without the coupling, the valence edge at Γ has three levels within 481 meV. With it, the second pair of levels there lies 274 meV lower than the first, and the third 681 meV lower. The closest fit to one threefold level has a split-off energy of 404 meV. That doesn't count as a value, since levels so far apart may be unrelated, and fit by chance.", "Without the coupling, the conduction edge isn't a threefold level that lies clear of the other bands, so it gets no split-off energy."]}, "run_times": {"this_property": ["r²SCAN single point (16 atoms, 60 k-points): 14 s on 4 vCPUs (Intel Xeon).", "r²SCAN single point (16 atoms, 210 k-points): 13 s on 16 vCPUs (Intel Xeon).", "r²SCAN single point with band energies (16 atoms, 60 k-points, bands at 148 k-points): 6 s on 16 vCPUs (Intel Xeon).", "r²SCAN single point with band energies (16 atoms, 60 k-points, bands at 23 k-points): 13 s on 4 vCPUs (Intel Xeon).", "r²SCAN+SOC single point with band energies (16 atoms, 60 k-points, with a search for the band edges over many further k-points): 13 s on 16 vCPUs (Intel Xeon).", "Together these used 10 vCPU-minutes."]}}